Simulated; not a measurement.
{"formula": "WSeS", "space_group": "P-3m1", "property": "band gap's change with temperature", "method": {"name": "the non-adiabatic theory of Allen, Heine and Cardona, with r²SCAN's electrons and harmonic phonons from displaced atoms in a supercell", "program": "VASP 6.6.1, with our DFT code for the Born charges, the electronic permittivity and the expansion's effect on the gap; UPET 0.3.1 for the learned potentials; phonopy 4.13.0 to test the phonons; and our own scripts for the force constants, the longest polar waves, Fröhlich's estimate and the expansion", "known_error": "In our tests on tetrahedral group IV, III–V and II–VI semiconductors, 12 slopes near 300 K were typically 12% off measurement, mostly too gentle, and 15 zero-point shifts 40% off (most against the values in Miglio et al., arXiv:2011.12765), mostly too large in size, but other crystals may err far more: in LiH the method missed nearly all of the gap's measured fall from 0 to 300 K."}, "notes": ["Each shift, and each change of the cell, is from the static crystal, whose atoms are at rest. A band edge's shift is positive upward in energy. The edges' wave vectors are the ground state's, and a real or warm crystal may order its valleys otherwise. Excitons, spin–orbit coupling and the phonons' anharmonicity are left out.", "The thermal expansion is by the quasi-harmonic approximation to first order, in the learned potential PET-OMAD, on a structure that the potential relaxed and DFT didn't. Its strains are put on the cell that is given, and DFT gives their effect on the gap.", "That expansion may be far off, as the learned potential that gives it has no dispersion, which layers, chains and molecules need.", "The phonons were calculated in one supercell, of 54 atoms and with one wave vector for its electrons, and interpolated to a mesh of 22×22×6, with a correction for longer polar waves.", "With W, spin–orbit coupling can change an edge and its shift.", "The vibrations are calculated without rVV10, in the cell that was relaxed with it.", "In our tests on layered HfS₂ and MoSe₂, the gap's fall from 0 to 300 K at a fixed lattice was a fifth and a half of the measured one (PMC9502516 and PMC8978178), and the expansion made both misses larger.", "Fröhlich's binding, αħω, is what the field of the polar phonons alone would give a carrier at its band edge, and is only for comparison. Its mass is the square of the mean of √m over directions and over the edge's bands, a polar phonon's energy from the edge.", "A band edge's k is in the reciprocal vectors of the cell that is given."], "caution": "Some of these results are doubtful; see the notes after them.", "structure": {"cell": {"a": 3.234, "c": 12.83}, "sites": [["W", "2d", "1/3", "2/3", 0.2402], ["Se", "2d", "1/3", "2/3", 0.6274], ["S", "2d", "1/3", "2/3", 0.879]], "relaxed_in": "r²SCAN+rVV10", "starting_structure": "a calculated one from the Materials Project"}, "values": {"slope_at_300_K_meV_per_K": null, "zero_point_shift_meV": null, "shift_at_300_K_meV": null, "change_from_0_to_300_K_meV": null, "band_gap_at_300_K_in_r²SCAN+rVV10_eV": null, "by_vibrations_at_a_fixed_lattice": {"slope_at_300_K_meV_per_K": -0.16, "zero_point_shift_meV": -27, "shift_at_300_K_meV": -60}, "valence_edge_at_a_fixed_lattice": {"at": "Γ", "slope_at_300_K_meV_per_K": 0.0, "zero_point_shift_meV": 2, "shift_at_300_K_meV": 1}, "conduction_edge_at_a_fixed_lattice": {"at": "a point near k = (0.18, 0.18, 0)", "slope_at_300_K_meV_per_K": -0.17, "zero_point_shift_meV": -25, "shift_at_300_K_meV": -58}, "frohlich_coupling": {"hole": 0.014, "electron": 0.012}, "frohlich_binding_meV": {"hole": 0.4, "electron": 0.3}, "frohlich_mass_m_e": {"hole": 0.8, "electron": 0.55}, "mean_electronic_permittivity": 11.2, "mean_static_permittivity": 11.3, "mean_polar_phonon_meV": 29, "mean_phonon_meV": 29, "rms_displacement_along_one_axis_pm": {"S": {"0 K": 4.3, "300 K": 7.4}, "Se": {"0 K": 3.6, "300 K": 7.2}, "W": {"0 K": 2.7, "300 K": 6.4}}}, "ground_state": {"method": "r²SCAN+rVV10", "program": "our DFT code", "energy_above_hull_meV_per_atom": 11, "band_gap_eV": 0.98, "band_gap_with_spin_orbit_eV": 0.93, "magnetic_order": "none"}, "notes_on_the_results": {"notes": ["The expansion changes the volume by +0.29% at 0 K and +0.77% at 300 K, by which temperature it has changed a by +0.20% and c by +0.36%.", "That would move the gap by +4 meV at 0 K and +16 meV at 300 K, with a slope of +0.049 meV/K.", "With that expansion the gap's shifts at 0 and 300 K would be −23 and −44 meV, with a slope of −0.116 meV/K. Those totals are too unsure to be among the values, and the shifts at a fixed lattice aren't those of a real crystal.", "Halving that mesh moves the shifts at 0 and 300 K by 2 and 1 meV, and the slope by 0.02 meV/K.", "In VASP's runs for the vibrations, the gap between the wave vectors of the ground state's edges is 1.01 eV before any shift.", "The modes that slide and bend the layers are therefore rough, and so is the slope, which they feed.", "The remaining notes are on the crystal's structure and ground state.", "Only estimates put some other structures of this formula higher, so one may still be lower. They rest on stored DFT results in VASP's r²SCAN+rVV10, shifted by a fit to the scale of our DFT code's r²SCAN+rVV10. Only the shift depends on structures that a learned potential relaxed.", "At its size, the gap in r²SCAN+rVV10 is typically 20 to 40% too narrow, by our tests, and can be under half the real one."]}, "run_times": {"this_property": ["Our DFT code, r²SCAN single point (6 atoms, 225 k-points): 6 s on 4 vCPUs (AMD EPYC).", "Our DFT code, r²SCAN DFPT permittivity and Born charges with their ground state (6 atoms, 225 k-points, further k-points of its own for the field's response): 11 s on 16 vCPUs (AMD EPYC).", "The learned potential PET-OMAD, relaxation, and quasi-harmonic phonons in supercells (6-atom unit cell): 73 s on 4 vCPUs (AMD EPYC).", "Our DFT code, r²SCAN+rVV10 single point, 4 runs (6 atoms, 432 k-points): 9 to 11 s each on 4 vCPUs (AMD EPYC), summing to 40 s.", "Our DFT code, r²SCAN+rVV10 single point with band energies, 7 runs (6 atoms): from 4 s (225 k-points, bands at 1 k-point) to 13 s (225 k-points, bands at 53 k-points) on 4 vCPUs (AMD EPYC), summing to 57 s."]}}